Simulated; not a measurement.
{"formula": "ScCoRuSn", "space_group": "F-43m", "property": "band gap", "method": {"name": "HSE06, without phonons or spin–orbit coupling", "program": "dft", "known_error": "In our tests HSE06 closed several narrow gaps, of up to 0.3 eV, and an optical one of 0.75 eV. A zero can also be false where the real crystal has a lower symmetry."}, "notes": ["The remaining notes are on the crystal's structure and ground state.", "r²SCAN puts the magnetic metals Cr, Fe and Co too low in energy beside many of their compounds, so one that has been made can seem unstable, most of all where that element is among its competing phases.", "r²SCAN can give a metal moments that are too large, or that the real one lacks, and can choose the wrong order."], "structure": {"cell": {"a": 6.293}, "sites": [["Sc", "4a", 0, 0, 0], ["Co", "4c", 0.25, 0.25, 0.25], ["Ru", "4d", 0.75, 0.75, 0.75], ["Sn", "4b", 0.5, 0.5, 0.5]], "relaxed_in": "r²SCAN", "starting_structure": "a calculated one from the Open Quantum Materials Database"}, "values": {"band_gap_eV": 0.0}, "ground_state": {"method": "r²SCAN", "program": "dft", "energy_above_hull_meV_per_atom": 63, "band_gap_eV": 0.0, "band_gap_with_spin_orbit_eV": 0.0, "magnetic_order": "antiferromagnetic"}, "notes_on_the_results": {"notes": ["The valence and conduction bands overlap, by at least 0.31 eV.", "HSE06's result is from a start with a U on the d or f orbitals (but none in the result), which ends 25 meV per atom below the usual start, with no atom moved.", "The remaining notes are on the crystal's structure and ground state.", "Spin–orbit coupling takes the ground state's density of states at the Fermi level from 0.18 to 0.14 per eV per atom."]}, "run_times": {"this_property": ["HSE06 single point with band energies, 2 runs (8 atoms, 108 k-points, bands at 5 k-points, spin-polarised): 2.7 to 7.1 min each on 16 vCPUs (AMD EPYC).", "HSE06 single point (8 atoms, 108 k-points, spin-polarised): 82 s on 16 vCPUs (AMD EPYC).", "Together these used 3.0 vCPU-hours."]}}